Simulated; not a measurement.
{"material": "amorphous SiO₂/largely crystalline HfO₂ with an oxide layer of 75% Al and 25% B", "family": "dipole layers between amorphous silica and largely crystalline hafnia", "design": {"dopant": "Al", "codopant": "B", "share": 25}, "added_cations_1e14_per_cm2": {"Al": 5.44, "B": 1.81}, "method": "Learned potentials made this structure. NEP89 quenched the two films, and PET-MAD relaxed them, and then, with every mass set to 25 u, melted the middle of the stack at 5000 K, held it at 3200 K for 4.5 ps, cooled it to 1400 K in 9 ps and then to 100 K, and relaxed it. r²SCAN at 500 eV (PAW, Γ point, dipole correction) then relaxed it for up to 12 steps, towards 0.12 eV/Å. Atoms tagged 0 stayed where the potentials put them, and those tagged 2 moved as one body. The undoped stacks' and crystalline oxides' values were calculated beforehand in the DFT code, with the same PAW files. A threshold shift is the vacuum step of a blank, which is the same stack with a layer of HfO₂, less this stack's.", "check_against_measurements": "This method missed its check: for six elements, differences between mean shifts were 0.32 V off, where 0.25 was allowed and predicting no change gives 0.44. That supports a large change's direction, and not its size. The other quantities are unchecked. Measured with Al alone, in other stacks: +40 mV for each 10¹⁴/cm² (Suarez-Segovia et al., IEEE Electron Device Letters), and +0.12 V for 0.56 nm of its oxide (Zheng et al., IEEE Transactions on Electron Devices, 2022). No measured shift was compared for B.", "limits": "There is no silicon channel, gate metal or fixed charge, and the layer was put at the interface by hand. The potentials have no explicit long-range electrostatics. PET-MAD's energies favour large dipoles more than r²SCAN's do, so it probably exaggerates differences between layers. The slab's free faces can set its gap. The melt's height is fixed by an assumed volume for each oxide, which the added thickness mostly repeats.", "note": "This is one small glass. Its step scatters from glass to glass by 0.6 to 1.2 V, depending on the layer, so only the mean of many is a prediction. A state's shares are as the DFT code divides it among the atoms, and another division would give other shares.", "zero_of_the_shifts": "The blank only adds HfO₂ to HfO₂, which should shift nothing, yet its vacuum step lies 0.26 ± 0.05 V from that of the stack with no layer, for an unknown cause. So the zero of these shifts is unsure by about that much, and those from the blank were mostly more negative than the measured ones.", "threshold_shift_of_all_cells_V": {"mean": 0.13, "standard_error": 0.077, "cells": 128, "mean_from_the_stack_with_no_layer": 0.394}, "r2SCAN": {"vacuum_step_hafnia_less_silica_eV": -2.292, "slab_gap_eV": 3.958, "highest_filled_state_shares": {"O": 0.94, "Si": 0.0, "Hf": 0.03, "Al": 0.02, "B": 0.02}, "lowest_empty_state_shares": {"O": 0.4, "Si": 0.0, "Hf": 0.6, "Al": 0.0, "B": 0.0}, "threshold_shift_V": 1.544, "largest_force_left_eV_per_angstrom": 0.102, "dopants": {"Al": {"effective_coordination_number": 4.03, "oxygen_bond_angstrom": 1.777, "share_of_its_oxygens_on_Si": 0.33, "share_of_its_oxygens_on_Hf": 0.44}, "B": {"effective_coordination_number": 2.99, "oxygen_bond_angstrom": 1.378, "share_of_its_oxygens_on_Si": 0.33, "share_of_its_oxygens_on_Hf": 0.33}}, "Si_O_Si_bridges": 44, "oxygens_on_one_Si": 8, "O_O_bonds": 0}, "structure_from_the_learned_potentials": {"cell_angstrom": [10.5, 10.5, 28.0], "elements": "O Si Si O Si Si O O O O O O O O Si Si O Si O O Si O Si O O O O O O O O O Si Si Si Si O Si O O O O O O O O O Si Si Si O O Si O Si Si Si O O Si O Si O O O O O O O O Si O O O O Hf O Hf Hf O O Hf O O Hf O O O O O O O O O Hf O O O O Hf Hf O Hf Hf Hf O O Hf O Hf O O Hf Hf Hf O Hf O Hf Hf O Hf O O O O O O O O O O O O Hf O O Hf O O Hf Hf O O O O Al O Al O O O Al B O Al O O O Al B Al O O", "tags": "00111101010010011110101010000111100000111001111110000100010111100000100121211221211121122222111212121221122221222221121211111112212111122221121211111111111111111111", "positions_angstrom": [[3.792, 8.636, 7.603], [7.759, 6.128, 5.87], [9.266, 1.153, 9.357], [8.073, 6.715, 12.271], [0.03, 8.756, 8.893], [2.22, 9.512, 10.899], [2.529, 9.743, 5.674], [4.067, 4.94, 9.748], [0.84, 8.974, 7.477], [9.683, 7.392, 8.827], [9.82, 1.981, 8.005], [0.315, 0.647, 5.985], [1.096, 8.638, 10.133], [5.934, 2.507, 5.579], [5.158, 8.145, 8.344], [5.559, 0.756, 13.37], [7.965, 4.098, 12.462], [3.162, 1.092, 9.023], [4.216, 1.614, 14.027], [5.305, 6.587, 7.962], [1.236, 1.767, 11.189], [7.894, 6.068, 7.481], [6.905, 7.356, 13.267], [7.062, 10.428, 5.533], [5.866, 2.973, 9.898], [6.581, 5.103, 5.421], [7.075, 1.338, 7.731], [5.059, 8.904, 5.296], [7.426, 7.683, 5.46], [5.266, 8.555, 9.903], [3.318, 8.629, 11.724], [5.129, 0.068, 11.96], [7.851, 5.351, 11.374], [0.003, 4.905, 6.008], [1.467, 10.311, 6.758], [2.9, 5.617, 5.803], [6.392, 8.9, 7.601], [5.436, 4.038, 5.887], [5.884, 3.8, 14.404], [6.304, 5.334, 10.898], [7.687, 1.272, 9.914], [0.161, 3.307, 5.855], [8.515, 2.015, 5.682], [4.479, 3.648, 11.986], [1.539, 0.232, 11.718], [10.248, 1.739, 10.519], [2.429, 2.12, 10.077], [7.307, 3.242, 13.695], [6.245, 1.681, 9.049], [7.073, 1.446, 6.113], [10.377, 5.223, 7.607], [4.625, 1.343, 8.311], [3.629, 8.592, 5.967], [8.743, 5.256, 9.965], [6.535, 8.962, 5.962], [9.963, 1.967, 6.385], [4.356, 5.309, 8.226], [1.275, 2.77, 12.43], [9.2, 5.596, 5.287], [5.168, 4.203, 10.686], [3.238, 10.198, 9.829], [4.887, 8.999, 11.431], [9.585, 10.064, 9.122], [1.372, 5.433, 5.335], [4.016, 4.548, 5.216], [2.956, 5.472, 7.428], [5.168, 4.098, 7.502], [2.117, 0.875, 7.832], [8.296, 3.236, 14.985], [3.246, 7.139, 5.395], [9.157, 5.873, 8.46], [6.745, 1.832, 13.105], [4.435, 7.243, 22.785], [9.598, 1.268, 17.087], [0.938, 10.057, 22.74], [6.296, 10.279, 18.542], [4.256, 6.164, 18.857], [0.937, 3.437, 21.25], [4.438, 8.689, 21.263], [9.685, 3.768, 17.088], [6.189, 4.852, 20.768], [2.624, 4.964, 18.661], [8.045, 6.228, 18.801], [6.16, 6.91, 17.399], [4.436, 3.436, 21.252], [7.845, 5.764, 15.817], [7.938, 0.991, 18.911], [6.189, 10.102, 20.778], [0.936, 4.803, 22.725], [7.935, 10.057, 22.739], [7.939, 4.804, 22.725], [2.687, 4.851, 20.769], [7.96, 3.689, 19.076], [9.751, 8.865, 17.169], [2.835, 10.284, 18.607], [7.934, 1.999, 22.781], [9.906, 6.329, 16.978], [7.934, 7.244, 22.783], [7.478, 8.354, 14.503], [6.186, 6.099, 22.355], [8.1, 7.496, 17.158], [4.435, 1.997, 22.783], [0.937, 8.691, 21.265], [0.876, 2.406, 17.212], [7.934, 2.444, 17.439], [2.688, 2.322, 20.967], [9.687, 7.576, 20.973], [7.937, 8.69, 21.264], [9.686, 10.103, 20.783], [6.145, 5.267, 18.706], [6.186, 7.576, 20.972], [2.686, 10.103, 20.78], [9.686, 6.098, 22.355], [9.685, 0.856, 22.364], [2.686, 6.099, 22.355], [0.867, 8.991, 19.19], [9.728, 5.075, 18.709], [0.937, 1.999, 22.779], [9.67, 10.311, 18.608], [6.186, 0.852, 22.362], [2.534, 8.778, 17.313], [0.877, 7.652, 17.626], [2.718, 3.476, 17.245], [4.61, 8.955, 18.84], [0.872, 3.643, 19.045], [6.23, 1.363, 17.089], [4.515, 0.998, 18.981], [9.686, 2.324, 20.969], [4.441, 10.055, 22.737], [6.912, 9.297, 16.589], [4.438, 4.803, 22.725], [4.474, 3.71, 19.148], [0.933, 6.229, 19.074], [1.11, 0.923, 18.533], [4.214, 7.485, 17.194], [9.688, 4.851, 20.767], [6.185, 2.324, 20.968], [7.936, 3.438, 21.25], [2.687, 7.577, 20.973], [3.26, 0.93, 16.794], [4.541, 2.434, 17.574], [2.687, 0.854, 22.362], [7.903, 8.943, 19.009], [0.937, 7.243, 22.784], [0.288, 4.629, 14.716], [5.947, 8.243, 12.341], [2.821, 0.806, 15.064], [1.463, 2.004, 15.189], [9.297, 4.738, 15.576], [6.172, 3.966, 17.124], [2.464, 7.322, 14.494], [4.36, 8.406, 15.442], [6.103, 5.329, 15.458], [3.147, 8.489, 14.757], [6.046, 6.233, 13.945], [4.308, 3.433, 13.644], [4.446, 5.687, 15.973], [6.076, 10.312, 14.56], [2.884, 4.24, 14.283], [1.28, 3.4, 14.031], [6.763, 9.329, 15.209], [2.843, 5.78, 15.221], [2.63, 9.722, 14.467], [2.309, 6.228, 16.947]]}, "structure_after_r2SCAN": {"cell_angstrom": [10.5, 10.5, 28.0], "elements": "O Si Si O Si Si O O O O O O O O Si Si O Si O O Si O Si O O O O O O O O O Si Si Si Si O Si O O O O O O O O O Si Si Si O O Si O Si Si Si O O Si O Si O O O O O O O O Si O O O O Hf O Hf Hf O O Hf O O Hf O O O O O O O O O Hf O O O O Hf Hf O Hf Hf Hf O O Hf O Hf O O Hf Hf Hf O Hf O Hf Hf O Hf O O O O O O O O O O O O Hf O O Hf O O Hf Hf O O O O Al O Al O O O Al B O Al O O O Al B Al O O", "tags": "00111101010010011110101010000111100000111001111110000100010111100000100121211221211121122222111212121221122221222221121211111112212111122221121211111111111111111111", "positions_angstrom": [[3.792, 8.636, 7.603], [7.759, 6.128, 5.87], [9.249, 1.109, 9.325], [8.174, 6.588, 12.185], [0.023, 8.74, 8.877], [2.26, 9.452, 10.856], [2.529, 9.743, 5.674], [4.095, 4.943, 9.758], [0.84, 8.974, 7.477], [9.668, 7.381, 8.85], [9.82, 1.981, 8.005], [0.315, 0.647, 5.985], [1.096, 8.625, 10.108], [5.934, 2.507, 5.579], [5.158, 8.145, 8.344], [5.771, 0.559, 13.254], [8.107, 3.935, 12.324], [3.179, 1.05, 9.002], [4.433, 1.409, 13.913], [5.305, 6.587, 7.962], [1.257, 1.685, 11.114], [7.894, 6.068, 7.481], [6.968, 7.131, 13.169], [7.062, 10.428, 5.533], [5.953, 3.001, 9.802], [6.581, 5.103, 5.421], [7.075, 1.338, 7.731], [5.059, 8.904, 5.296], [7.426, 7.683, 5.46], [5.32, 8.47, 9.899], [3.341, 8.522, 11.654], [5.252, -0.109, 11.882], [7.926, 5.228, 11.302], [0.003, 4.905, 6.008], [1.467, 10.311, 6.758], [2.9, 5.617, 5.803], [6.392, 8.9, 7.601], [5.436, 4.038, 5.887], [6.106, 3.519, 14.263], [6.36, 5.278, 10.903], [7.677, 1.208, 9.908], [0.161, 3.307, 5.855], [8.515, 2.015, 5.682], [4.576, 3.487, 11.891], [1.611, 0.178, 11.7], [10.26, 1.635, 10.49], [2.454, 2.073, 10.045], [7.521, 3.006, 13.526], [6.246, 1.645, 9.039], [7.073, 1.446, 6.113], [10.377, 5.223, 7.607], [4.625, 1.343, 8.311], [3.629, 8.592, 5.967], [8.786, 5.162, 9.906], [6.535, 8.962, 5.962], [9.963, 1.967, 6.385], [4.356, 5.309, 8.226], [1.297, 2.723, 12.306], [9.2, 5.596, 5.287], [5.22, 4.169, 10.629], [3.272, 10.147, 9.791], [4.925, 8.836, 11.417], [9.552, 10.025, 9.073], [1.372, 5.433, 5.335], [4.016, 4.548, 5.216], [2.956, 5.472, 7.428], [5.168, 4.098, 7.502], [2.117, 0.875, 7.832], [8.545, 2.974, 14.791], [3.246, 7.139, 5.395], [9.157, 5.873, 8.46], [6.972, 1.596, 12.934], [4.691, 6.915, 22.521], [9.852, 0.976, 16.848], [1.193, 9.73, 22.476], [6.538, 10.012, 18.316], [4.49, 5.879, 18.627], [1.193, 3.11, 20.986], [4.693, 8.361, 20.999], [9.939, 3.48, 16.855], [6.445, 4.525, 20.504], [2.871, 4.681, 18.406], [8.287, 5.934, 18.554], [6.398, 6.634, 17.172], [4.692, 3.109, 20.988], [8.065, 5.488, 15.604], [8.188, 0.694, 18.651], [6.445, 9.775, 20.514], [1.192, 4.475, 22.461], [8.19, 9.729, 22.475], [8.195, 4.476, 22.461], [2.943, 4.524, 20.505], [8.212, 3.383, 18.821], [9.982, 8.582, 16.904], [3.074, 9.988, 18.362], [8.19, 1.671, 22.517], [10.129, 6.039, 16.74], [8.19, 6.916, 22.52], [7.592, 8.08, 14.41], [6.442, 5.771, 22.091], [8.324, 7.218, 16.908], [4.69, 1.669, 22.519], [1.193, 8.363, 21.001], [1.118, 2.105, 17.008], [8.19, 2.156, 17.177], [2.943, 1.995, 20.704], [9.943, 7.248, 20.709], [8.192, 8.362, 21.0], [9.941, 9.775, 20.519], [6.386, 4.989, 18.471], [6.442, 7.248, 20.708], [2.942, 9.776, 20.517], [9.942, 5.77, 22.091], [9.941, 0.528, 22.1], [2.942, 5.771, 22.091], [1.101, 8.681, 18.933], [9.967, 4.787, 18.464], [1.192, 1.672, 22.516], [9.908, 10.006, 18.351], [6.442, 0.524, 22.098], [2.768, 8.492, 17.072], [1.103, 7.361, 17.374], [2.958, 3.194, 17.007], [4.844, 8.664, 18.618], [1.12, 3.339, 18.796], [6.468, 1.111, 16.862], [4.745, 0.712, 18.73], [9.941, 1.996, 20.705], [4.696, 9.727, 22.473], [7.104, 9.064, 16.449], [4.693, 4.475, 22.461], [4.735, 3.412, 18.889], [1.17, 5.932, 18.83], [1.343, 0.619, 18.319], [4.459, 7.216, 16.975], [9.943, 4.524, 20.504], [6.44, 1.996, 20.705], [8.191, 3.11, 20.986], [2.943, 7.25, 20.709], [3.445, 0.657, 16.575], [4.775, 2.146, 17.322], [2.942, 0.526, 22.099], [8.161, 8.643, 18.779], [1.192, 6.916, 22.52], [0.54, 4.472, 14.583], [5.918, 8.019, 12.349], [3.019, 0.575, 14.844], [1.664, 1.76, 14.978], [9.532, 4.511, 15.387], [6.42, 3.723, 16.878], [2.735, 7.08, 14.307], [4.637, 8.159, 15.235], [6.319, 5.037, 15.318], [3.414, 8.247, 14.561], [6.187, 5.937, 13.813], [4.518, 3.21, 13.53], [4.656, 5.41, 15.811], [6.299, 10.112, 14.425], [3.095, 3.986, 14.16], [1.478, 3.222, 13.904], [6.921, 9.098, 15.077], [3.071, 5.532, 15.024], [2.893, 9.481, 14.281], [2.52, 5.949, 16.722]]}, "run_times": ["melt and quench of 2 cells with the learned potential PET-MAD, 64 runs (164 atoms): 2,180 to 7,327 s each on 4 vCPUs (AMD EPYC, Intel Xeon).", "r²SCAN relaxation, 128 runs (164 atoms): 112 to 1,046 s each on 16 vCPUs (AMD EPYC, Intel Xeon).", "HSE06 single point, 4 runs (164 atoms): 366 to 703 s each on 16 vCPUs (AMD EPYC)."]}